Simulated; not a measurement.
{"step": "BHOH* → BOH* + H*", "face": "Mo(110)", "about": "Part of a network of reactions for the thermal atomic layer deposition of Mo on itself. The slab was cut from the crystal at rev-vdW-DF2's lattice (a = 3.149 Å), and is 6.7 Å thick, with its lowest 50% of atoms held. In rev-vdW-DF2's tests of this slab with Cl, CO and an adatom, a finer k-mesh than the energies' moved an energy of adsorption by up to 0.03 eV (1.5%), a wider cell (where the site was the same) by 0.02 eV (0.8%), and more held layers by 0.02 eV (0.9%), where the percentages are of those energies' mean size. ", "method": "Plane-wave PAW DFT in our DFT code. rev-vdW-DF2 made the structures and vibrations, from starts that learned potentials proposed, and r²SCAN+rVV10, optB88-vdW and RPBE are single points on those structures. optB88-vdW is close kin to rev-vdW-DF2, so their agreement shows little, and RPBE has no dispersion, so it binds large fragments too weakly. A star marks what is adsorbed. Each fragment is alone in its cell on a clean face, where a film that grows is crowded and rough. Energies are electronic, with no zero-point energy unless they say so. The slab is Mo64, with its lowest 32 atoms held, in a cell of 1.12 nm² by 22.5 Å, with a dipole correction. Its k-mesh is 2×2 shifted for structures and 3×3 for energies, which are extrapolated from a Gaussian smearing of 0.2 eV. Each energy had a search for lower electronic states. rev-vdW-DF2's also tested for a magnet, and the other methods have spin only where it found one. Wavenumbers are with the slab held still, so by the reduced mass the stretch of a bond to one of its atoms is too low, by up to about half where that atom is much the lighter. Reactants and products are each at their lowest found, and apart, from runs that aren't among those timed here. Atoms count as bonded within 1.22 times the sum of their covalent radii plus 0.1 Å, and hollows of different stacking aren't told apart.", "search": "The learned potential PET-MAD began 18 scans and 40 guesses with the bonds half made, and refined the lowest, which it also tried at 24 other places. Another learned potential climbed from 32 copies of the lowest tops. DFT tried 2 of the lowest paths, and a lower one may exist. Moves between sites and conformers are taken to be faster than the step. One calculator jumped between all these structures, which is the likely cause of any warning on its trajectory's energy.", "known_errors": ["Against 15 barriers of small molecules on Ru, Rh, Ir and NiAl, derived from measurements (three are those of functionals that match molecular beams, one of them RPBE), the mean absolute error was 0.41 eV (46% of the mean size) in rev-vdW-DF2, 0.50 (55%) in r²SCAN+rVV10, 0.35 (39%) in optB88-vdW and 0.16 (18%) in RPBE. On average rev-vdW-DF2 put the 7 from the gas 0.56 eV (77%) too low, the 5 splittings on the surface 0.29 eV (31%) too low and the 3 recombinations 0.28 eV (22%) too high. In rev-vdW-DF2, 29 differences between them of over 0.2 eV (0.87 on average) were 58% off, and 86% had the right sign. So rev-vdW-DF2 missed our pass mark (0.2 eV and 25%, with differences under 50% off and 85% right in sign). RPBE met it. Trends between faces are barely tested. No measured case had a halogen, a precursor or a large ligand, or was on Mo or a silicide.", "A random 162 steps were searched again on PET-MAD alone, about three times as hard and from another seed. In rev-vdW-DF2 its top was over 0.1 eV lower (about 14% of a typical barrier) in 24, and that much higher in 11. Only 10 of the lower ones were converged saddles that lead to the products, and those were at most 0.5 eV lower.", "As a test of the program alone, VASP made r²SCAN+rVV10 single points on the same structures for 1099 steps of smaller fragments without spin. Its barriers differed from our DFT code's by a mean 0.004 eV (0.6% of their mean size), and by at most 0.03."], "outcome": "The top is a saddle that was converged on DFT's forces, with a negative curvature along its mode. DFT relaxations from its two sides gave the structures before and after it. Those could stop at 0.05 eV/Å, so either may be a shelf and no true minimum.", "top_above_the_reactants_eV": {"rev-vdW-DF2": 0.13, "r²SCAN+rVV10": 0.11, "optB88-vdW": 0.16, "RPBE": 0.14, "range": "0.05 eV, 37% of their mean size (0.05 eV without RPBE)"}, "reaction_energy_eV": {"rev-vdW-DF2": -0.16, "r²SCAN+rVV10": -0.19, "optB88-vdW": -0.15, "RPBE": -0.14, "range": "0.05 eV, 31% of their mean size (0.04 eV without RPBE)", "signs": "agree"}, "rates": {"about": "By transition-state theory, at kT/h over the highest in free energy of the top and the two sides, with no tunnelling, diffusion or count of equivalent paths. Where two fragments meet, a constant is per site, and is to be multiplied by both coverages. The adsorbate's atoms vibrate harmonically on a rigid slab, with imaginary modes and those under 50 cm⁻¹ raised to that, which understates the entropy of what is loosely bound.", "°C": [200, 300, 400], "forward": {"rev-vdW-DF2_zero_point_change_to_the_top_eV": -0.09, "rev-vdW-DF2_prefactor_over_the_top_at_300_°C_per_s": "9.1e+12", "log10_rate_constant_per_s": {"rev-vdW-DF2": [12.5, 12.6, 12.7], "r²SCAN+rVV10": [12.8, 12.9, 12.9], "optB88-vdW": [12.2, 12.4, 12.5], "RPBE": [12.4, 12.5, 12.7], "range": [0.6, 0.5, 0.4], "range_without_RPBE": [0.6, 0.5, 0.4]}}, "backward": {"rev-vdW-DF2_zero_point_change_to_the_top_eV": -0.02, "rev-vdW-DF2_prefactor_over_the_top_at_300_°C_per_s": "4.7e+12", "log10_rate_constant_per_s": {"rev-vdW-DF2": [9.7, 10.3, 10.7], "r²SCAN+rVV10": [9.6, 10.2, 10.6], "optB88-vdW": [9.5, 10.1, 10.5], "RPBE": [9.8, 10.3, 10.7], "range": [0.3, 0.2, 0.2], "range_without_RPBE": [0.2, 0.2, 0.2]}}}, "in_rev-vdW-DF2": {"apart": {"BHOH*": "B to 3 Mo; H to 1 Mo", "BOH*": "B to 4 Mo", "H*": "H to 3 Mo"}, "along_the_path": {"before": {"eV_against_the_top_on_the_structures_mesh": -0.12, "parting_B1–H2_Å": 1.34, "bonded": "B to 3 Mo; H to 1 Mo"}, "top": {"eV_against_the_top_on_the_structures_mesh": 0.0, "parting_B1–H2_Å": 1.71, "bonded": "B to 4 Mo; H to 2 Mo"}, "after": {"eV_against_the_top_on_the_structures_mesh": -0.21, "parting_B1–H2_Å": 2.51, "bonded": "B to 3 Mo; H to 3 Mo"}}, "at_the_top": {"bonds_to_the_slab_Å": {"B1–Mo(s)": [2.22, 2.3, 2.56, 2.81], "H2–Mo(s)": [1.85, 2.1]}, "own_bonds_Å": {"B1–O3": 1.37, "O3–H4": 0.97}, "bader_charge_e": -0.62, "bader_charges_e": {"B1": 0.51, "H2": -0.35, "O3": -1.36, "H4": 0.58}, "work_function_eV": {"clean": 4.84, "with_it": 4.77}, "d_band_centre_of_the_bonded_atoms_when_clean_eV": -0.21, "largest_move_of_a_slab_atom_Å": 0.08, "wavenumbers_cm-1": "500i 89 138 205 252 300 373 719 904 1217 1485 3682", "structure_Å": "B1 0.00 0.00 1.59; H2 -0.36 1.67 1.41; O3 -0.11 -0.12 2.95; H4 -0.24 -1.03 3.26; Mo(s) -1.06 -1.27 -0.01; Mo(s) -1.94 1.34 0.06; Mo(s) 1.66 -1.22 0.07; Mo(s) 0.82 1.34 0.02"}}, "run_times": ["a search for a fragment's poses with the learned potential PET-MAD (68 atoms): 146 s on 16 vCPUs (AMD EPYC).", "a search for a step's saddles with the learned potential PET-MAD (68 atoms): 704 s on 16 vCPUs (AMD EPYC).", "rev-vdW-DF2 search for a saddle and its ends in our DFT code, with the learned potential PET-MAD choosing the steps (68 atoms): 592 s on 16 vCPUs (AMD EPYC).", "rev-vdW-DF2 relaxation of a slab in our DFT code (64 atoms): 29 s on 16 vCPUs (AMD EPYC).", "rev-vdW-DF2 single point on a slab in our DFT code, with a search for lower electronic states, 3 runs (64 to 68 atoms): 19 to 352 s each on 16 vCPUs (AMD EPYC).", "r²SCAN+rVV10 single point on a slab in our DFT code, with a search for lower electronic states, 2 runs (64 to 68 atoms): 123 to 182 s each on 16 vCPUs (AMD EPYC).", "optB88-vdW single point on a slab in our DFT code, with a search for lower electronic states, 2 runs (64 to 68 atoms): 37 to 92 s each on 16 vCPUs (AMD EPYC).", "RPBE single point on a slab in our DFT code, with a search for lower electronic states, 2 runs (64 to 68 atoms): 32 to 38 s each on 16 vCPUs (AMD EPYC).", "searches for saddles and their ends with a learned potential, and not DFT (68 atoms): 26 s on one shared H100.", "rev-vdW-DF2 force constants of an adsorbate by finite differences in our DFT code (68 atoms): 446 s on 16 vCPUs (AMD EPYC)."]}